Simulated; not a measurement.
{"formula": "HfZrBi4", "space_group": "P2/m", "property": "orbital make-up of the electronic states", "method": {"name": "r²SCAN+rVV10, with Löwdin's projections of the states", "program": "our DFT code", "known_error": "In our tests on 61 crystals, our DFT code and VASP agreed within 0.05 eV on a centre and 1 point on a share nine times in ten, but another choice of orbitals often changes a share by 10 to 60% of itself, and typically moves a centre by 0.1 eV, or by 0.3 for an early metal's d and 0.7 for a metal's p."}, "notes": ["Our DFT code projects the states on free atoms' orbitals, made orthogonal by Löwdin's method, and our own script averages over energy, so counts and shares are approximate.", "A shell's centre is the mean energy of the middle 80% of its filled states, over all its element's atoms, and its marks are the means around their 10% and 90% points. Its count includes its share of the bonds, so a formally empty shell has one too.", "Energies are from the Fermi level, and states are counted down to −17 eV. A shell may have gaps between its marks, so its centre is a mean and needn't be a level. Weight in a distant band can pull a mark far out, and the centre too.", "Densities of states are of both spins, and are converged to about 5%, except beside narrow peaks and in dips. Those at the Fermi level are averaged over about 0.1 eV, so beside a steep edge they take in its tail.", "The rest of the states lies in shells that aren't named, such as most elements' outer s, or in no orbital, as between the atoms. Most metals' empty p shells aren't projected on, so their neighbours' counts and shares take in part of that weight.", "These states are calculated without spin–orbit coupling, which would split Bi 6p and Hf 5d."], "values": {"filled_shells": {"Hf 5d": {"electrons_per_atom": 3.0, "centre_eV": -1.7, "lower_mark_eV": -6.1, "upper_mark_eV": -0.4}, "Zr 4d": {"electrons_per_atom": 3.1, "centre_eV": -1.58, "lower_mark_eV": -5.2, "upper_mark_eV": -0.4}, "Bi 6s": {"electrons_per_atom": 1.8, "centre_eV": -10.79, "lower_mark_eV": -12.7, "upper_mark_eV": -5.6}, "Bi 6p": {"electrons_per_atom": 3.2, "centre_eV": -2.78, "lower_mark_eV": -6.3, "upper_mark_eV": -0.8}}, "states_at_the_fermi_level_per_eV_per_atom": 0.36, "mean_states_per_eV_per_atom_in_ranges_from_the_fermi_level": {"−1.5 to 0 eV": 0.77, "−0.3 to 0 eV": 0.42, "0 to 0.3 eV": 0.38, "0 to 1.5 eV": 0.61}, "shares_at_the_fermi_level_percent": {"Bi 6p": 43, "Zr 4d": 26, "Hf 5d": 25, "Bi 6s": 2, "the rest": 4}, "states_at_the_fermi_level_per_eV_per_atom_of_its_element": {"Hf 5d": 0.53, "Zr 4d": 0.57, "Bi 6s": 0.013, "Bi 6p": 0.23}}, "structure": {"cell": {"a": 5.847, "b": 3.352, "c": 8.969, "beta": 102.44}, "sites": [["Hf", "1a", 0, 0, 0], ["Zr", "1e", 0.5, 0.5, 0], ["Bi", "2m", 0.2367, 0, 0.7163], ["Bi", "2n", 0.2599, 0.5, 0.2825]], "relaxed_in": "r²SCAN+rVV10", "starting_structure": "a calculated one from the Alexandria database"}, "ground_state": {"method": "r²SCAN+rVV10", "program": "our DFT code", "energy_above_hull_meV_per_atom": 147, "magnetic_order": "none"}, "notes_on_the_results": {"notes": ["Within 1.5 eV of the Fermi level the density of states, per eV and atom and averaged over about 0.1 eV, is highest (1.00) at the lower end of that range. Within 1.5 eV of the Fermi level it is lowest (0.36) at the Fermi level.", "The remaining notes are on the crystal's structure and ground state.", "Another structure of this formula, one from OQMD in space group I422, lies 144 meV per atom below the crystal."]}, "run_times": {"this_property": ["Our DFT code, r²SCAN+rVV10 single point with density of states (6 atoms, 264 k-points, 1,920-point k-mesh for the density of states): 51 s on 16 vCPUs (Intel Xeon)."]}}